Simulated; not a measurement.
{"property": "formation energy and charge levels of a defect in a 2D semiconductor or insulator", "host": "monolayer WSe₂ (2H) under 2% biaxial tension", "formula": "WSe2", "defect": "Ni on a site of W", "symbol": "Ni_W", "series": ["Atoms on a site of W, in monolayer WSe₂ under 2% biaxial tension, with what is put in changing", "Ni_W in monolayer WSe₂, with the biaxial strain changing"], "method": "Plane-wave PAW DFT in our DFT code, on a free-standing monolayer that repeats only in its plane, with no symmetry and no vibrations. r²SCAN+rVV10 made 96 rough relaxations in a cell of 48 sites at one k-point, from different sites, remade bonds, random moves and net spins, and from the lowest neutral shapes among 120 relaxations in a learned potential. The search had no starts from the learned potential PET-MAD. In 3,051 other cases its starts gave a neutral form over 0.1 eV (4% of a typical gap) below the other first starts' in 1.0%, and such a form of another defect in 2.4%. That test covered only neutral states. r²SCAN+rVV10 relaxed the lowest few at each charge in the main cell of 108 sites at Γ, and HSE06, which has no dispersion here, relaxed the lowest few of those, and each charge's shape at the next. r²SCAN+rVV10 also tried HSE06's lowest. rev-vdW-DF2 relaxed only r²SCAN+rVV10's lowest, or failing that HSE06's. Each of these three functionals has its own lattice, which is strained and held. Forces were brought under 0.025 eV/Å. The charges from −2 to +2 were tried. The screened hybrid is a single point on HSE06's structure. It is r²SCAN with a share of exact exchange that follows the sheet's calculated screening, from 6% at short range to 100% at long range. Spin–orbit coupling is only in the values that name it, which are single points with any moment along the normal. Each listed charge's lowest state in the main cell was tested by our DFT code's search for lower electronic states. A charged cell is corrected to a lone defect by our own form of the dielectric-slab correction (after Komsa and others, Phys. Rev. X 4, 031044), with r²SCAN+rVV10's static polarisabilities and the far atoms' potentials.", "lab_check_and_known_error": "This kind missed its lab check for levels, sites and ionisation energies, and passed it for the type of doping. The levels were measured by tunnelling in Mo and W dichalcogenides on substrates, while these sheets are free, and are themselves uncertain by 0.1 to 0.35 eV. With spin–orbit shifts added, HSE06's one-electron levels missed 21 measured depths by 0.30 eV on average (14% of the gap, against a mark of 10%), mostly by being shallower, and ordered 87% of clearly different pairs rightly. Its charge transition levels missed 12 by 0.29 eV (15%), the screened hybrid's by 0.27 (14%), and both ordered only 55% rightly. HSE06 had the measured type of doping in 24 of 26 cases, and the site, shape or spin in 10 of 14, some of them measured on thicker crystals, and two hosts' ionisation energies missed by 3% on average. Before doubtful measurements were set aside those were 25 of 29, 10 of 15 and, for three hosts, 6%. No formation energy was checked against a measurement. In r²SCAN+rVV10, and mostly in Mo and W dichalcogenides, a cell about twice as large moved formation energies and levels by 0.02 eV on average (under 1% of the mean energy or gap), though a shallow carrier's can move by 0.2. In that functional VASP repeated 49 formation energies to 0.02 eV on average (0.7% of their mean size), and 99 levels to under 0.01 eV (0.3% of the gap). In 59 cases from across this kind, a search with three times the starts found an HSE06 state that was over 0.1 eV lower (4% of a typical gap) at 10 of 195 charges, by up to 0.85 eV, though at none in a Mo or W dichalcogenide.", "definitions": "A defect counts as named while its guests stay near their sites and no other atom leaves its own by most of a bond. Other defects of the same atoms, such as swaps, weren't searched in full. Charge transition levels are thermodynamic, between the lowest shapes and spins found at each charge, and include the weakly screened energy of charging a sheet in vacuum. Of the band gaps, only the screened hybrid's and G₀W₀'s have that energy too, so a level just beyond another method's edge (a negative depth) can be inside a free sheet's gap. The screened hybrid's depths can be a few tenths of an eV too large, as its gap is mostly wider than G₀W₀'s and lacks spin–orbit coupling. A substrate or a dielectric would narrow the gap, and make donors and acceptors shallower. A carrier spreads over the cell if its mean weight on the outer half of the atoms is over 60% of that on all. A charge that is only such a carrier isn't counted, and a method that doesn't hold a charge has no value for its levels. A defect that is positive at mid-gap acts as a donor, and one that is negative as an acceptor, while a neutral one may still be a deep trap. There two charges are given where a level lies within 0.1 eV, and a neutral defect's spread carrier counts as given up. The screening length is 2π times the in-plane polarisability. One-electron levels are Kohn–Sham eigenvalues above that method's valence band, aligned by the far atoms with no charge correction. They're among the ten bands on either side of the last filled one, less those that spread over the cell. Without spin or spin–orbit coupling each holds two electrons. HSE06's solid reservoirs have r²SCAN+rVV10's cells, which are scaled to its own minimum unless they hold layers, chains or molecules. In a limit that is rich in one of the host's elements, the monolayer sets the other's, and no further compound is considered. A method in which the monolayer is unstable against its elements has no such limits. Heights count from the bent sheet, and nearest atoms are in Å from the defect's middle, with z along the normal. Moments are Hirshfeld's. A small v is a vacancy.", "notes": ["The functionals differ over magnetic metals, and HSE06 suits them least, so formation energies from metallic Ni are less sure, though the levels don't rest on that. In HSE06, r²SCAN+rVV10 and rev-vdW-DF2 that metal has 0.9, 0.7 and 0.6 μB, and a cohesion of 3.4, 4.8 and 4.9 eV an atom.", "Ni_W(+1) has another spin within 0.05 eV in HSE06, so its spin is undecided.", "Ni_W(0) has another spin within 0.05 eV in HSE06, so its spin is undecided.", "Ni_W(0) has opposed moments in HSE06, which favours them, so it may be a broken-symmetry stand-in for the true spin state. Its largest moment is 0.4 μB there, and 0.4 in r²SCAN+rVV10.", "Ni_W(-1) is counted, in r²SCAN+rVV10 and the runs that start from it, with a net spin of 1 μB and another shape. There: One Ni lies 0.25 Å along the normal and 0.68 Å sideways from a site of W, with 5 Se at 2.33 (×4) and 2.59 Å and 2 W at 2.89 Å. From it, that site's other neighbours are 1 Se at 3.54 Å.", "Ni_W(-1) has another spin within 0.05 eV in HSE06, so its spin is undecided.", "Ni_W(-2) is counted, in r²SCAN+rVV10 and the runs that start from it, with a net spin of 2 μB.", "In HSE06 the level to the charge +2 lies well inside the valence band, and isn't listed."], "host_values": {"lattice_constants_Å": {"HSE06": [3.353], "r²SCAN+rVV10": [3.365], "rev-vdW-DF2": [3.37]}, "bonds_in_HSE06_Å": {"W–Se": [2.54]}, "band_gap_eV": {"HSE06": 1.79, "screened hybrid": 2.29, "r²SCAN+rVV10": 1.46, "rev-vdW-DF2": 1.37, "r²SCAN+rVV10 with spin–orbit coupling": 1.17}, "valence_band_from_the_vacuum_eV": {"HSE06": -5.56, "screened hybrid": -5.84, "r²SCAN+rVV10": -5.44, "rev-vdW-DF2": -5.41, "r²SCAN+rVV10 with spin–orbit coupling": -5.17}, "static_screening_length_in_r²SCAN+rVV10_Å": 45.5, "formation_energy_eV_per_formula_unit": {"HSE06": -1.91, "r²SCAN+rVV10": -1.59, "rev-vdW-DF2": -1.45}}, "formation_energy_when_neutral_eV": {"from fcc Ni and bcc W": {"HSE06": 3.39, "r²SCAN+rVV10": 3.13, "rev-vdW-DF2": 3.09}, "on the two limits": "They are lower bounds, since a guest's own compounds with the host's elements may form first, which can raise them by several eV.", "W-rich, with Ni from fcc Ni": {"HSE06": 3.39, "r²SCAN+rVV10": 3.13, "rev-vdW-DF2": 3.09}, "Se-rich, with Ni from fcc Ni": {"HSE06": 1.48, "r²SCAN+rVV10": 1.54, "rev-vdW-DF2": 1.64}}, "charge_with_the_Fermi_level_at_mid_gap": {"HSE06": "0", "screened hybrid": "0", "r²SCAN+rVV10": "0", "rev-vdW-DF2": "0"}, "charges_stable_within_the_gap": {"HSE06": [1, 0, -1], "screened hybrid": [1, 0, -1]}, "charge_transition_levels": [{"transition": "(+1/0)", "from_the_vacuum_eV": {"HSE06": -5.38, "screened hybrid": -5.39, "r²SCAN+rVV10": -5.36, "rev-vdW-DF2": -5.35, "r²SCAN+rVV10 with spin–orbit coupling": -5.31}, "above_the_valence_band_eV": {"HSE06": 0.18, "screened hybrid": 0.46, "r²SCAN+rVV10": 0.08, "rev-vdW-DF2": 0.05, "r²SCAN+rVV10 with spin–orbit coupling": -0.14}, "below_the_conduction_band_eV": {"HSE06": 1.61, "screened hybrid": 1.83, "r²SCAN+rVV10": 1.38, "rev-vdW-DF2": 1.32, "r²SCAN+rVV10 with spin–orbit coupling": 1.3}}, {"transition": "(0/-1)", "caution": "Some of these results are doubtful; see the notes after them.", "from_the_vacuum_eV": {"HSE06": -4.42, "screened hybrid": -4.28, "r²SCAN+rVV10": -4.33, "rev-vdW-DF2": -4.4, "r²SCAN+rVV10 with spin–orbit coupling": -4.31}, "above_the_valence_band_eV": {"HSE06": 1.14, "screened hybrid": 1.57, "r²SCAN+rVV10": 1.11, "rev-vdW-DF2": 1.0, "r²SCAN+rVV10 with spin–orbit coupling": 0.86}, "below_the_conduction_band_eV": {"HSE06": 0.65, "screened hybrid": 0.72, "r²SCAN+rVV10": 0.35, "rev-vdW-DF2": 0.37, "r²SCAN+rVV10 with spin–orbit coupling": 0.31}, "notes_on_the_results": {"caution": ["At the charge -1, r²SCAN+rVV10 has another shape or spin than HSE06, and rev-vdW-DF2 starts from that."]}}, {"transition": "(-1/-2)", "from_the_vacuum_eV": {"HSE06": -3.47, "screened hybrid": -3.44, "r²SCAN+rVV10": -3.51, "rev-vdW-DF2": -3.45, "r²SCAN+rVV10 with spin–orbit coupling": -3.49}, "above_the_valence_band_eV": {"HSE06": 2.09, "screened hybrid": 2.41, "r²SCAN+rVV10": 1.93, "rev-vdW-DF2": 1.96, "r²SCAN+rVV10 with spin–orbit coupling": 1.68}, "below_the_conduction_band_eV": {"HSE06": -0.3, "screened hybrid": -0.12, "r²SCAN+rVV10": -0.47, "rev-vdW-DF2": -0.59, "r²SCAN+rVV10 with spin–orbit coupling": -0.52}, "notes_on_the_results": {"caution": ["At the charge -1, r²SCAN+rVV10 has another shape or spin than HSE06, and rev-vdW-DF2 starts from that. At the charge -2, r²SCAN+rVV10 has another shape or spin than HSE06, and rev-vdW-DF2 starts from that."]}}], "agreement_of_the_methods": "HSE06, r²SCAN+rVV10 and rev-vdW-DF2 agree on the sign of the formation energy from the elements, and span 0.30 eV, or 9% of the largest. HSE06, screened hybrid, r²SCAN+rVV10 and rev-vdW-DF2 agree on its charge at mid-gap. From the vacuum, the 4 functionals' (+1/0) levels span 0.04 eV, or 2% of HSE06's gap. From the vacuum, the 4 functionals' (0/-1) levels span 0.14 eV, or 8% of HSE06's gap. From the vacuum, the 4 functionals' (-1/-2) levels span 0.07 eV, or 4% of HSE06's gap.", "states": [{"charge": 1, "method": "HSE06", "net_spin_μB": 1, "structure": "One Ni lies 0.21 Å along the normal and 0.64 Å sideways from a site of W, with 5 Se at 2.33 (×2), 2.35 (×2) and 2.67 Å and 2 W at 2.92 Å. From it, that site's other neighbours are 1 Se at 3.55 Å.", "largest_moments_μB": ["W 0.32", "W 0.32", "W 0.16", "W 0.16", "Se -0.12", "Ni 0.08"], "Bader_charges_e": ["Ni +0.36"], "one_electron_levels_in_the_gap_eV": {"HSE06": ["0.18: up, filled, 68% on W, 30% on Se", "0.73: up, empty, 59% on W, 37% on Se", "0.98: up, empty, 50% on W, 35% on Se, 14% on Ni", "1.60: up, empty, 43% on W, 38% on Se, 19% on Ni", "1.71: up, empty, 50% on W, 34% on Se, 16% on Ni", "0.92: down, empty, 66% on W, 30% on Se", "1.05: down, empty, 51% on W, 37% on Se, 12% on Ni", "1.14: down, empty, 63% on W, 29% on Se, 9% on Ni", "1.75: down, empty, 53% on Se, 33% on Ni, 15% on W"], "r²SCAN+rVV10 with spin–orbit coupling": ["0.25: empty", "0.31: empty", "0.47: empty", "0.53: empty", "0.57: empty", "0.79: empty", "0.88: empty"]}, "charge_correction_eV": 0.69, "nearest_atoms": ["Ni 0.00 0.00 0.22", "Se 0.00 2.44 1.32", "Se 1.76 -0.40 1.70", "Se -1.76 -0.40 1.70", "Se 1.62 -0.32 -1.45", "Se -1.62 -0.32 -1.45", "Se 0.00 2.86 -1.87", "W 1.75 -2.33 0.08", "W -1.75 -2.33 0.09", "W -1.66 3.63 -0.15", "W 1.66 3.63 -0.15", "W 3.43 0.63 0.03", "W -3.43 0.63 0.03", "Se 0.00 -3.27 1.70", "Se 0.00 -3.23 -1.55"], "next_states_found": [{"higher_by_eV": {"HSE06": 0.05}, "net_spin_μB": 3, "structure": "One Ni lies 0.06 Å along the normal and 0.65 Å sideways from a site of W, with 5 Se at 2.34 (×4) and 2.84 Å and 2 W at 2.91 Å. From it, that site's other neighbours are 1 Se at 3.10 Å."}, {"higher_by_eV": {"HSE06": 0.09}, "net_spin_μB": 3, "structure": "One Ni lies 0.13 Å sideways from a site of W, with 6 Se at 2.53 (×2) and 2.58 (×4) Å and 4 W at 3.34 (×2) and 3.40 (×2) Å."}]}, {"charge": 0, "method": "HSE06", "net_spin_μB": 0, "structure": "One Ni lies 0.22 Å along the normal and 0.65 Å sideways from a site of W, with 5 Se at 2.33 (×4) and 2.62 Å and 2 W at 2.91 Å. From it, that site's other neighbours are 1 Se at 3.52 Å.", "largest_moments_μB": ["W 0.44", "W -0.44", "W -0.31", "W 0.31"], "Bader_charges_e": ["Ni +0.37"], "one_electron_levels_in_the_gap_eV": {"HSE06": ["0.13: up, filled, 78% on Se, 18% on W", "0.26: up, filled, 62% on W, 35% on Se", "1.21: up, empty, 48% on W, 37% on Se, 15% on Ni", "1.27: up, empty, 66% on W, 30% on Se", "0.13: down, filled, 78% on Se, 18% on W", "0.26: down, filled, 63% on W, 35% on Se", "1.21: down, empty, 48% on W, 37% on Se, 15% on Ni", "1.27: down, empty, 66% on W, 30% on Se"], "r²SCAN+rVV10 with spin–orbit coupling": ["0.10 (×2): filled", "0.62 (×2): empty", "0.68 (×2): empty", "0.99 (×2): empty"]}, "nearest_atoms": ["Ni 0.00 0.00 0.23", "Se 0.00 2.39 1.31", "Se 1.77 -0.38 1.70", "Se -1.77 -0.38 1.70", "Se 1.62 -0.29 -1.43", "Se -1.62 -0.29 -1.43", "Se 0.00 2.83 -1.87", "W 1.76 -2.31 0.09", "W -1.76 -2.31 0.09", "W -1.68 3.61 -0.14", "W 1.68 3.61 -0.14", "W 3.45 0.65 0.03", "W -3.45 0.65 0.03", "Se 0.00 -3.25 1.70", "Se 0.00 -3.20 -1.54"], "next_states_found": [{"higher_by_eV": {"HSE06": 0.01}, "net_spin_μB": 2, "structure": "One Ni lies 0.22 Å along the normal and 0.63 Å sideways from a site of W, with 5 Se at 2.33 (×4) and 2.62 Å and 2 W at 2.92 Å. From it, that site's other neighbours are 1 Se at 3.51 Å."}, {"higher_by_eV": {"HSE06": 0.1}, "net_spin_μB": 4, "structure": "One Ni lies 0.14 Å sideways from a site of W, with 6 Se at 2.54 (×4) and 2.58 (×2) Å and 2 W at 3.29 Å."}]}, {"charge": -1, "method": "HSE06", "net_spin_μB": 5, "structure": "One Ni lies on a site of W, with 6 Se at 2.55 Å.", "largest_moments_μB": ["Ni 1.48", "W 0.36", "W 0.36", "W 0.36", "W 0.36", "W 0.36", "W 0.36"], "Bader_charges_e": ["Ni +0.66"], "one_electron_levels_in_the_gap_eV": {"HSE06": ["0.18 (×2): up, filled, 83% on Se, 10% on Ni, 7% on W", "0.41 (×2): up, filled, 61% on W, 35% on Se", "0.45: up, filled, 65% on W, 30% on Se, 5% on Ni", "1.55 (×3): down, empty, 62% on W, 31% on Se, 8% on Ni"], "r²SCAN+rVV10 with spin–orbit coupling": ["0.02: filled", "0.12: filled", "0.22: filled", "0.42 (×2): filled", "0.73: empty", "0.80: empty", "0.91: empty", "1.13 (×2): empty"]}, "charge_correction_eV": 0.74, "nearest_atoms": ["Ni 0.00 0.00 0.00", "Se -1.72 -0.99 1.60", "Se 0.00 1.98 1.60", "Se 0.00 1.98 -1.60", "Se 1.72 -0.99 1.60", "Se -1.72 -0.99 -1.60", "Se 1.72 -0.99 -1.60", "W -3.43 -0.03 0.00", "W -1.74 -2.96 0.00", "W -1.69 2.99 0.00", "W 1.75 -2.96 0.00", "W 3.44 -0.03 0.00", "W 1.69 2.99 0.00"], "next_states_found": [{"higher_by_eV": {"HSE06": 0.03}, "net_spin_μB": 3, "structure": "One Ni lies 0.16 Å along the normal and 0.68 Å sideways from a site of W, with 5 Se at 2.33 (×4) and 2.86 Å and 2 W at 2.89 Å. From it, that site's other neighbours are 1 Se at 3.49 Å."}, {"higher_by_eV": {"HSE06": 0.05}, "net_spin_μB": 3, "structure": "One Ni lies 0.30 Å along the normal and 0.47 Å sideways from a site of W, with 5 Se at 2.42 (×2) and 2.52 (×3) Å and 2 W at 3.03 Å. From it, that site's other neighbours are 1 Se at 3.42 Å."}]}, {"charge": -2, "method": "HSE06", "net_spin_μB": 4, "structure": "One Ni lies 0.29 Å along the normal and 0.50 Å sideways from a site of W, with 5 Se at 2.42 (×2), 2.50 (×2) and 2.57 Å and 2 W at 3.00 Å. From it, that site's other neighbours are 1 Se at 3.44 Å.", "largest_moments_μB": ["Ni 1.39", "W 0.46", "W 0.46", "W 0.38", "W 0.38", "Se 0.12", "Se 0.12"], "Bader_charges_e": ["Ni +0.62"], "one_electron_levels_in_the_gap_eV": {"HSE06": ["0.32: up, filled, 82% on Se, 14% on W", "0.41: up, filled, 50% on Se, 42% on W, 8% on Ni", "0.64 (×2): up, filled, 50% on Se, 44% on W, 6% on Ni", "0.81: up, filled, 59% on W, 35% on Se, 6% on Ni", "0.50: down, filled, 68% on Se, 25% on W, 7% on Ni", "1.66: down, empty, 64% on W, 33% on Se", "1.70: down, empty, 71% on W, 25% on Se"], "r²SCAN+rVV10 with spin–orbit coupling": ["0.18: filled", "0.28: filled", "0.32: filled", "0.56 (×2): filled", "0.62: filled", "0.99: empty", "1.13: empty"]}, "charge_correction_eV": 2.95, "nearest_atoms": ["Ni 0.00 0.00 0.30", "Se 0.00 2.35 1.36", "Se 1.84 -0.55 1.77", "Se -1.84 -0.55 1.77", "Se 1.68 -0.46 -1.49", "Se -1.68 -0.46 -1.49", "Se 0.00 2.69 -1.84", "W 1.70 -2.47 0.09", "W -1.70 -2.47 0.09", "W 3.45 0.43 0.03", "W -3.45 0.43 0.03", "W -1.66 3.52 -0.12", "W 1.67 3.52 -0.12", "Se 0.00 -3.41 1.72", "Se 0.00 -3.36 -1.56"], "next_states_found": [{"higher_by_eV": {"HSE06": 0.05}, "net_spin_μB": 2, "structure": "One Ni lies 0.12 Å along the normal and 0.76 Å sideways from a site of W, with 4 Se at 2.31 Å and 2 W at 2.84 Å. From it, that site's other neighbours are 2 Se at 2.99 and 3.46 Å."}, {"higher_by_eV": {"HSE06": 0.07}, "net_spin_μB": 2, "structure": "One Ni lies 0.28 Å along the normal and 0.54 Å sideways from a site of W, with 5 Se at 2.41, 2.43, 2.50 (×2) and 2.60 Å and 2 W at 2.96 and 2.99 Å. From it, that site's other neighbours are 1 Se at 3.46 Å. Its moments are opposed (a broken-symmetry state), so this isn't a true gap between multiplets."}]}], "lowest_neutral_shapes_of_the_search": [{"method": "r²SCAN+rVV10, roughly, in the small cell", "above_the_lowest_eV": 0.0, "net_spin_μB": 2, "structure": "One Ni lies 0.25 Å along the normal and 0.60 Å sideways from a site of W, with 5 Se at 2.33 (×2), 2.35 (×2) and 2.55 Å and 2 W at 2.93 Å. From it, that site's other neighbours are 1 Se at 3.51 Å."}, {"method": "r²SCAN+rVV10, roughly, in the small cell", "above_the_lowest_eV": 0.25, "net_spin_μB": 4, "structure": "One Ni lies 0.17 Å sideways from a site of W, with 6 Se at 2.51 (×4) and 2.59 (×2) Å and 2 W at 3.25 and 3.27 Å."}, {"method": "r²SCAN+rVV10, roughly, in the small cell", "above_the_lowest_eV": 0.26, "net_spin_μB": 4, "structure": "One Ni lies 0.44 Å sideways from a site of W, with 6 Se at 2.36 (×4) and 2.83 (×2) Å and 2 W at 3.07 Å."}], "run_times": ["r²SCAN+rVV10 single point in our DFT code (48 atoms): 22 s on 4 vCPUs (AMD EPYC).", "r²SCAN+rVV10 rough relaxations of the search, up to eight in turn, in our DFT code, 24 runs (48 atoms): 89 to 2,512 s each on 4 vCPUs (AMD EPYC 9755).", "relaxations with a learned potential, and not DFT (48 atoms): 8 s on one shared H100.", "r²SCAN+rVV10 single point in our DFT code, 7 runs (108 atoms): 34 to 228 s each on 16 vCPUs (AMD EPYC, AMD EPYC 9755).", "r²SCAN+rVV10 relaxation in our DFT code, 21 runs (108 atoms): 127 to 509 s each on 16 vCPUs (AMD EPYC 9755).", "HSE06 single point in our DFT code (108 atoms): 14 s on one H200.", "HSE06 relaxation in our DFT code, 26 runs (108 atoms): 13 to 42 s each on one H100.", "HSE06 search for a lower electronic state in our DFT code, 10 runs (108 atoms): 54 to 195 s each on one H100.", "r²SCAN+rVV10 search for a lower electronic state in our DFT code, 8 runs (108 atoms): 868 to 2,240 s each on 16 vCPUs (AMD EPYC 9755, Intel Xeon 6975P-C).", "screened hybrid single point in our DFT code (108 atoms): 32 s on one H200.", "screened hybrid single point with a search for a lower electronic state in our DFT code, 5 runs (108 atoms): 54 to 129 s each on one H100.", "rev-vdW-DF2 single point in our DFT code (108 atoms): 33 s on 16 vCPUs (AMD EPYC).", "rev-vdW-DF2 relaxation with a search for a lower electronic state in our DFT code, 5 runs (108 atoms): 168 to 808 s each on 16 vCPUs (AMD EPYC 9755).", "r²SCAN+rVV10 spin–orbit single point in our DFT code (108 atoms): 16 s on one H200.", "r²SCAN+rVV10 spin–orbit single point with a search for a lower electronic state in our DFT code, 5 runs (108 atoms): 26 to 61 s each on one H100."]}